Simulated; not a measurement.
{"formula": "Hf2CrB2", "space_group": "P4/mbm", "property": "orbital make-up of the electronic states", "method": {"name": "r²SCAN, with Löwdin's projections of the states", "program": "our DFT code", "known_error": "In our tests on 61 crystals, our DFT code and VASP agreed within 0.05 eV on a centre and 1 point on a share nine times in ten, but another choice of orbitals often changes a share by 10 to 60% of itself, and typically moves a centre by 0.1 eV, or by 0.3 for an early metal's d and 0.7 for a metal's p."}, "notes": ["Our DFT code projects the states on free atoms' orbitals, made orthogonal by Löwdin's method, and our own script averages over energy, so counts and shares are approximate.", "A shell's centre is the mean energy of the middle 80% of its filled states, over all its element's atoms, and its marks are the means around their 10% and 90% points. Its count includes its share of the bonds, so a formally empty shell has one too.", "Energies are from the Fermi level, and states are counted down to −17 eV. A shell may have gaps between its marks, so its centre is a mean and needn't be a level. Weight in a distant band can pull a mark far out, and the centre too.", "Densities of states are of both spins, and are converged to about 5%, except beside narrow peaks and in dips. Those at the Fermi level are averaged over about 0.1 eV, so beside a steep edge they take in its tail.", "The rest of the states lies in shells that aren't named, such as most elements' outer s, or in no orbital, as between the atoms. Most metals' empty p shells aren't projected on, so their neighbours' counts and shares take in part of that weight.", "These states are calculated without spin–orbit coupling, which would split Hf 5d.", "The remaining notes are on the crystal's structure and ground state.", "r²SCAN puts the magnetic metals Cr, Fe and Co too low in energy beside many of their compounds, so one that has been made can seem unstable, most of all where that element is among its competing phases.", "r²SCAN can give a metal moments that are too large, or that the real one lacks, and can choose the wrong order."], "values": {"filled_shells": {"Hf 5d": {"electrons_per_atom": 3.0, "centre_eV": -2.81, "lower_mark_eV": -6.9, "upper_mark_eV": -0.8}, "Cr 3d": {"electrons_per_atom": 5.0, "centre_eV": -2.04, "lower_mark_eV": -3.9, "upper_mark_eV": -0.6}, "B 2p": {"electrons_per_atom": 2.6, "centre_eV": -3.09, "lower_mark_eV": -6.5, "upper_mark_eV": -1.3}}, "states_at_the_fermi_level_per_eV_per_atom": 0.4, "mean_states_per_eV_per_atom_in_ranges_from_the_fermi_level": {"−1.5 to 0 eV": 0.49, "−0.3 to 0 eV": 0.28, "0 to 0.3 eV": 0.66, "0 to 1.5 eV": 0.55}, "shares_at_the_fermi_level_percent": {"Cr 3d": 49, "Hf 5d": 36, "B 2p": 10, "the rest": 5}, "states_at_the_fermi_level_per_eV_per_atom_of_its_element": {"Hf 5d": 0.35, "Cr 3d": 0.98, "B 2p": 0.1}}, "structure": {"cell": {"a": 6.138, "c": 3.384}, "sites": [["Hf", "4g", 0.1813, 0.6813, 0], ["Cr", "2b", 0, 0, 0.5], ["B", "4h", 0.3929, 0.8929, 0.5]], "relaxed_in": "r²SCAN", "starting_structure": "a calculated one from the Alexandria database"}, "ground_state": {"method": "r²SCAN", "program": "our DFT code", "energy_above_hull_meV_per_atom": 49, "magnetic_order": "antiferromagnetic"}, "notes_on_the_results": {"notes": ["Within 1.5 eV of the Fermi level the density of states, per eV and atom and averaged over about 0.1 eV, is highest (1.13) at the lower end of that range. Within 1.5 eV of the Fermi level it is lowest (0.27) at −0.20 eV."]}, "run_times": {"this_property": ["Our DFT code, r²SCAN single point with density of states (20 atoms, 6×6×6 k-mesh, 1,210-point k-mesh for the density of states, spin-polarised): 44 s on 16 vCPUs (AMD EPYC)."]}}